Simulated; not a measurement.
{"formula": "LuOCl", "space_group": "R-3m", "property": "band gap", "method": {"name": "HSE06, without phonons or spin–orbit coupling, but for the values that name the coupling", "program": "dft"}, "notes": ["HSE06's band edges were sought on its k-mesh, at points where the ground state's bands lie at or near their edges, and where its own levels pointed to a narrower gap. So a place that symmetry doesn't fix is usually taken from those bands, and is only rough.", "Coordinates of k are in the reciprocal axes of the conventional cell."], "caution": "The crystal's structure or ground state is in some doubt; see the notes after the results.", "values": {"band_gap_eV": 6.07, "gap_type": "indirect", "valence_top_at": "Γ", "conduction_bottom_at": "near k = (0.34, 0.33, 0.5)", "least_direct_gap_eV": 6.35, "least_direct_gap_at": "Γ", "band_gap_with_spin_orbit_eV": 6.02}, "structure": {"cell": {"a": 3.685, "c": 27.727}, "sites": [["Lu", "6c", 0, 0, 0.2172], ["O", "6c", 0, 0, 0.1366], ["Cl", "6c", 0, 0, 0.3877]], "relaxed_in": "r²SCAN+rVV10", "starting_structure": "a calculated one from the Alexandria database"}, "ground_state": {"method": "r²SCAN+rVV10", "program": "dft", "energy_above_hull_meV_per_atom": 0, "band_gap_eV": 4.93, "magnetic_order": "none"}, "notes_on_the_results": {"notes": ["The gap with spin–orbit coupling is HSE06's, less the 0.05 eV that the coupling takes from the gap in r²SCAN on this structure.", "The remaining notes are on the crystal's structure and ground state.", "Learned potentials relaxed some other structures of this formula and put them higher, and DFT didn't calculate them, so one may still be lower."], "on_the_method": {"known_error": "In our tests on 19 crystals other than halides to which it gave over 6 eV, HSE06 missed the measured gap, mostly an edge of absorption, by 0.65 eV on average, and was usually too narrow."}}, "run_times": {"this_property": ["HSE06 single point with band energies (6 atoms, 50 k-points, bands at 2 k-points): 10 s on 16 vCPUs (AMD EPYC).", "r²SCAN single point, 2 runs (6 atoms): 5 s (100 k-points) and 7 s (432 k-points) on 4 vCPUs (AMD EPYC).", "r²SCAN single point with band energies, 2 runs (6 atoms, 100 k-points): 6 s (bands at 32 k-points) and 7 s (bands at 81 k-points) on 4 vCPUs (AMD EPYC).", "r²SCAN+SOC single point with band energies (6 atoms, 100 k-points, with a search for the band edges over many further k-points): 7 s on 16 vCPUs (AMD EPYC).", "Together these used 6.2 vCPU-minutes.", "Of these, the runs added for a study of the band edges with spin–orbit coupling (methods run: r²SCAN, r²SCAN+SOC) used 3.5 vCPU-minutes.", "A calculation may also rest on runs that weren't added for it."]}}